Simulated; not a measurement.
{"material": "amorphous B₀.₉Si₀.₁O₁.₁₃N₀.₂₈ on GaAs", "family": "amorphous insulators on silicon, germanium and other cubic channels", "design": {"channel": "GaAs", "host": "B", "guest": "Si", "share": 0.1, "nitrogen": 0.2}, "what": "one cell of amorphous B₀.₉Si₀.₁O₁.₁₃N₀.₂₈", "formula": "B50N16O63Si6", "method": "Quenched from the melt with the learned potential PET-MAD, which also gave the vibrations, and relaxed with its cell in r²SCAN (our DFT code). The gap with vibrations is from one snapshot, so its difference from the gap at rest is noisy. A gap is at Γ. It passes over one filled level for every 20 anions, and up to as many empty ones that are spread over fewer than ten atoms. The optical permittivity is from r²SCAN in VASP.", "check_against_measurements": {"summary": "This method failed its check, against internal photoemission from one group on 12 channels and photoemission from seven groups on silicon. Between channels, a change in the insulator's conduction edge over the channel's valence edge was 0.68 eV off (root mean square), where 0.5 was allowed and predicting no change gives 0.70. A change of insulator was 0.69 eV off for electrons, against 0.64, and 0.87 for holes, against 0.92. Without silica, both were about twice as far off as predicting no change. Against internal photoemission, the conduction edges of insulators other than silica lay 0.5 eV too low on silicon, on average, and 0.5 eV too high on germanium. Barriers for holes were 0.7 eV too high on average, and Al₂O₃'s and HfO₂'s on silicon 0.9 to 2.3 eV too high. Nine of the alloy channels weren't compared, SiGe among them. The channel's gap, which the barrier for electrons subtracts, is unchecked, as are the density, the permittivity and the bonds.", "properties": {}}, "caveats": ["By our own rule, a cell is partly crystallised if its cations' strongest Bragg peak is over half a perfect crystal's. Glassy ones have 0.15 to 0.4 of it, and some lie between.", "The hybrid's gaps of these glasses can miss those of real films by about 2 eV either way. Silica's is 9.9 eV against a measured 8.9 (Afanas'ev and Stesmans, 2000)."], "quench_ps": 13.8, "partly_crystallised": false, "density_g_cm3": 1.618, "optical_permittivity_zz": 2.141, "gap_ev": {"r2scan": 5.498, "hse06": 6.325, "dielectric_dependent_pbe0": 8.926, "dielectric_dependent_pbe0_with_vibrations": 8.528}, "cations": {"B": {"anions_around": 2.88, "median_bond_angstrom": 1.374}, "Si": {"anions_around": 4.0, "median_bond_angstrom": 1.631}}, "largest_force_left_ev_angstrom": 0.05, "structure_from_learned_potential": {"lattice_angstrom": [[12.618, 0.0, 0.0], [0.0, 12.618, 0.0], [0.0, 0.0, 12.618]], "sites_fractional": [["O", 0.3644, 0.6047, 0.5892], ["O", 0.0423, 0.1844, 0.6505], ["N", 0.4274, 0.1407, 0.7128], ["B", 0.6138, 0.9691, 0.7324], ["O", 0.6826, 0.7214, 0.9505], ["B", 0.0733, 0.6925, 0.0239], ["B", 0.6016, 0.0121, 0.2217], ["O", 0.2271, 0.5022, 0.5137], ["O", 0.9131, 0.3494, 0.5119], ["O", 0.9848, 0.6581, 0.7813], ["O", 0.9206, 0.2627, 0.7977], ["B", 0.6738, 0.5883, 0.3236], ["B", 0.361, 0.5047, 0.31], ["O", 0.1709, 0.6368, 0.7812], ["B", 0.2489, 0.2934, 0.8185], ["B", 0.9589, 0.9175, 0.601], ["O", 0.7968, 0.1945, 0.6037], ["B", 0.8821, 0.9615, 0.1697], ["O", 0.0745, 0.7576, 0.1112], ["B", 0.7571, 0.8911, 0.2905], ["B", 0.2942, 0.9387, 0.107], ["O", 0.6467, 0.981, 0.8349], ["Si", 0.7969, 0.2964, 0.5269], ["O", 0.092, 0.7609, 0.6667], ["O", 0.6772, 0.5609, 0.605], ["B", 0.1597, 0.7634, 0.5822], ["N", 0.7504, 0.5957, 0.241], ["O", 0.6942, 0.6081, 0.4279], ["B", 0.3935, 0.3954, 0.7816], ["O", 0.5311, 0.9062, 0.7026], ["O", 0.2319, 0.759, 0.2135], ["O", 0.0719, 0.5571, 0.3203], ["B", 0.0452, 0.0834, 0.6921], ["N", 0.3011, 0.5069, 0.2173], ["B", 0.4042, 0.7056, 0.5795], ["O", 0.1666, 0.6769, 0.5168], ["O", 0.4397, 0.4635, 0.8515], ["O", 0.7223, 0.7909, 0.5618], ["Si", 0.0349, 0.2794, 0.7385], ["B", 0.3666, 0.138, 0.8106], ["Si", 0.9619, 0.4454, 0.5854], ["Si", 0.4739, 0.1784, 0.2733], ["B", 0.3269, 0.0586, 0.3995], ["N", 0.142, 0.253, 0.8217], ["O", 0.2685, 0.9913, 0.4516], ["B", 0.7271, 0.0464, 0.8704], ["B", 0.1661, 0.807, 0.1412], ["N", 0.3578, 0.586, 0.3958], ["O", 0.618, 0.5754, 0.095], ["O", 0.5776, 0.5491, 0.2978], ["O", 0.326, 0.0187, 0.0442], ["N", 0.6742, 0.9467, 0.2454], ["O", 0.1173, 0.5393, 0.1388], ["B", 0.8176, 0.7859, 0.6097], ["N", 0.0095, 0.9962, 0.635], ["B", 0.5246, 0.5236, 0.0785], ["O", 0.1614, 0.6879, 0.9624], ["B", 0.8788, 0.6773, 0.7772], ["O", 0.4011, 0.7519, 0.2966], ["B", 0.2688, 0.9451, 0.5528], ["B", 0.2131, 0.5256, 0.175], ["O", 0.9046, 0.1509, 0.9461], ["O", 0.216, 0.8522, 0.5598], ["N", 0.0328, 0.5313, 0.5067], ["B", 0.8597, 0.5822, 0.2682], ["N", 0.4419, 0.4247, 0.3188], ["O", 0.6526, 0.1067, 0.4526], ["B", 0.2821, 0.0563, 0.9524], ["O", 0.8202, 0.6324, 0.8567], ["O", 0.3638, 0.889, 0.1751], ["O", 0.7265, 0.3856, 0.5866], ["B", 0.6063, 0.7403, 0.8849], ["B", 0.0813, 0.6858, 0.7436], ["O", 0.0796, 0.0699, 0.7969], ["N", 0.769, 0.1347, 0.8087], ["B", 0.2101, 0.6318, 0.8821], ["B", 0.3976, 0.5366, 0.9204], ["O", 0.1859, 0.1037, 0.9461], ["Si", 0.5964, 0.0213, 0.5296], ["O", 0.574, 0.2319, 0.3375], ["B", 0.0419, 0.5625, 0.2165], ["O", 0.892, 0.5607, 0.3711], ["B", 0.1348, 0.1411, 0.8573], ["O", 0.3313, 0.2305, 0.8575], ["B", 0.6949, 0.8426, 0.4695], ["B", 0.3918, 0.6949, 0.3885], ["B", 0.7182, 0.5915, 0.1294], ["N", 0.3784, 0.1233, 0.3424], ["O", 0.739, 0.269, 0.4156], ["O", 0.4726, 0.0519, 0.5451], ["N", 0.7986, 0.6098, 0.0489], ["B", 0.8654, 0.1848, 0.8506], ["O", 0.7548, 0.83, 0.381], ["O", 0.8594, 0.5094, 0.6363], ["O", 0.4385, 0.2724, 0.1942], ["O", 0.3004, 0.5798, 0.9044], ["O", 0.9026, 0.8398, 0.5627], ["B", 0.5253, 0.4853, 0.3689], ["B", 0.8609, 0.069, 0.0047], ["O", 0.7683, 0.0225, 0.966], ["B", 0.9082, 0.6096, 0.0767], ["B", 0.4931, 0.8078, 0.7317], ["O", 0.3178, 0.9968, 0.6343], ["B", 0.9959, 0.5507, 0.3996], ["O", 0.86, 0.894, 0.2453], ["O", 0.4596, 0.3354, 0.7197], ["B", 0.3205, 0.56, 0.5011], ["O", 0.5314, 0.0832, 0.1996], ["B", 0.4603, 0.3771, 0.2114], ["N", 0.6626, 0.0287, 0.6483], ["O", 0.4194, 0.7482, 0.4799], ["N", 0.9371, 0.5833, 0.1848], ["O", 0.3458, 0.0465, 0.8627], ["O", 0.983, 0.6372, 0.0033], ["O", 0.4567, 0.5674, 0.0059], ["O", 0.2827, 0.3872, 0.7766], ["N", 0.9046, 0.0286, 0.098], ["O", 0.4185, 0.7639, 0.667], ["B", 0.3329, 0.7994, 0.2293], ["B", 0.7684, 0.6526, 0.9474], ["B", 0.6539, 0.202, 0.4019], ["O", 0.8271, 0.7381, 0.7048], ["B", 0.1426, 0.5686, 0.5169], ["Si", 0.71, 0.1502, 0.6867], ["O", 0.6049, 0.2271, 0.6871], ["O", 0.5546, 0.4887, 0.4743], ["O", 0.0336, 0.394, 0.6795], ["O", 0.192, 0.9018, 0.0973], ["N", 0.5308, 0.7553, 0.8211], ["O", 0.5011, 0.4306, 0.1273], ["O", 0.6087, 0.9075, 0.4729], ["B", 0.6375, 0.5537, 0.5037], ["B", 0.7554, 0.4857, 0.6141], ["B", 0.4077, 0.061, 0.6322], ["B", 0.4984, 0.2359, 0.7043]]}, "structure_after_r2scan": {"lattice_angstrom": [[12.972, -0.432, -1.042], [-0.432, 12.234, 0.236], [-1.042, 0.236, 12.657]], "sites_fractional": [["O", 0.3718, 0.5881, 0.606], ["O", 0.9851, 0.2045, 0.6704], ["N", 0.3986, 0.1497, 0.723], ["B", 0.5935, 0.0021, 0.7612], ["O", 0.7779, 0.7009, 0.9329], ["B", 0.0997, 0.5498, 0.9981], ["B", 0.5507, 0.0499, 0.2139], ["O", 0.2343, 0.4862, 0.5074], ["O", 0.8866, 0.3652, 0.5403], ["O", 0.0075, 0.7369, 0.7678], ["O", 0.9196, 0.2871, 0.8332], ["B", 0.7215, 0.5953, 0.2494], ["B", 0.3758, 0.4932, 0.3284], ["O", 0.1873, 0.6943, 0.777], ["B", 0.2365, 0.2866, 0.8394], ["B", 0.9297, 0.924, 0.5881], ["O", 0.7426, 0.2651, 0.6435], ["B", 0.8357, 0.0496, 0.2394], ["O", 0.1432, 0.601, 0.0909], ["B", 0.7043, 0.9484, 0.3279], ["B", 0.2983, 0.8592, 0.0808], ["O", 0.6262, 0.0226, 0.867], ["Si", 0.7643, 0.3468, 0.5473], ["O", 0.0969, 0.775, 0.6239], ["O", 0.7458, 0.6516, 0.5259], ["B", 0.1637, 0.7603, 0.5541], ["N", 0.785, 0.5421, 0.1885], ["O", 0.7611, 0.6389, 0.3462], ["B", 0.3703, 0.4143, 0.8001], ["O", 0.5196, 0.9197, 0.7286], ["O", 0.2832, 0.6757, 0.2108], ["O", 0.0627, 0.4138, 0.339], ["B", 0.0005, 0.0954, 0.6874], ["N", 0.2926, 0.416, 0.3041], ["B", 0.4319, 0.6851, 0.609], ["O", 0.1756, 0.6601, 0.5171], ["O", 0.4263, 0.4991, 0.8519], ["O", 0.7014, 0.8371, 0.5986], ["Si", 0.0157, 0.292, 0.7659], ["B", 0.3418, 0.1299, 0.8124], ["Si", 0.9679, 0.4607, 0.5966], ["Si", 0.4412, 0.211, 0.2484], ["B", 0.3091, 0.0814, 0.3733], ["N", 0.1304, 0.2438, 0.8377], ["O", 0.2557, 0.0107, 0.4255], ["B", 0.7077, 0.0935, 0.9094], ["B", 0.2163, 0.6845, 0.1161], ["N", 0.3806, 0.5678, 0.4172], ["O", 0.6551, 0.542, 0.0235], ["O", 0.6156, 0.5976, 0.2145], ["O", 0.3054, 0.9507, 0.0205], ["N", 0.6201, 0.9891, 0.2614], ["O", 0.1178, 0.3639, 0.1845], ["B", 0.7964, 0.7933, 0.6225], ["N", 0.9714, 0.0194, 0.6075], ["B", 0.5567, 0.5301, 0.0507], ["O", 0.1385, 0.5652, 0.9058], ["B", 0.9094, 0.6954, 0.7732], ["O", 0.4329, 0.744, 0.3287], ["B", 0.2565, 0.953, 0.5231], ["B", 0.2099, 0.3847, 0.2442], ["O", 0.8892, 0.2077, 0.9983], ["O", 0.2159, 0.8486, 0.5133], ["N", 0.0464, 0.499, 0.5054], ["B", 0.881, 0.4971, 0.2377], ["N", 0.4622, 0.498, 0.2649], ["O", 0.6082, 0.1512, 0.4768], ["B", 0.2642, 0.0145, 0.9363], ["O", 0.8978, 0.6137, 0.8494], ["O", 0.3691, 0.8468, 0.1731], ["O", 0.7262, 0.4664, 0.57], ["B", 0.6928, 0.7364, 0.8778], ["B", 0.096, 0.7328, 0.7246], ["O", 0.0471, 0.0614, 0.7902], ["N", 0.75, 0.1827, 0.8463], ["B", 0.2143, 0.6279, 0.8652], ["B", 0.4065, 0.5756, 0.9211], ["O", 0.1775, 0.069, 0.939], ["Si", 0.5623, 0.06, 0.5535], ["O", 0.5493, 0.2574, 0.3211], ["B", 0.0405, 0.4085, 0.23], ["O", 0.9073, 0.4962, 0.3472], ["B", 0.118, 0.1241, 0.8569], ["O", 0.3168, 0.2171, 0.8662], ["B", 0.6575, 0.8855, 0.504], ["B", 0.428, 0.6782, 0.4197], ["B", 0.7545, 0.5352, 0.0739], ["N", 0.3522, 0.1487, 0.3121], ["O", 0.7026, 0.3113, 0.4322], ["O", 0.4419, 0.0847, 0.5552], ["N", 0.8382, 0.5298, 0.0107], ["B", 0.8541, 0.2278, 0.8916], ["O", 0.7022, 0.8769, 0.4146], ["O", 0.8939, 0.56, 0.6173], ["O", 0.4085, 0.3179, 0.176], ["O", 0.3162, 0.6269, 0.9102], ["O", 0.8785, 0.8301, 0.5679], ["B", 0.5538, 0.5694, 0.2917], ["B", 0.8378, 0.1352, 0.0625], ["O", 0.7497, 0.0752, 0.0128], ["B", 0.9353, 0.4846, 0.0587], ["B", 0.5294, 0.8097, 0.7533], ["O", 0.2951, 0.002, 0.617], ["B", 0.0035, 0.4672, 0.3973], ["O", 0.8079, 0.9797, 0.3116], ["O", 0.4191, 0.3519, 0.739], ["B", 0.3302, 0.5437, 0.5095], ["O", 0.4823, 0.1188, 0.1724], ["B", 0.4634, 0.4187, 0.1801], ["N", 0.6308, 0.0721, 0.6795], ["O", 0.4587, 0.7297, 0.5149], ["N", 0.9492, 0.454, 0.1719], ["O", 0.3181, 0.0272, 0.8505], ["O", 0.0135, 0.4811, 0.9995], ["O", 0.4823, 0.6004, 0.0058], ["O", 0.2666, 0.3923, 0.8131], ["N", 0.87, 0.1189, 0.1726], ["O", 0.4556, 0.7359, 0.702], ["B", 0.3626, 0.755, 0.2383], ["B", 0.8369, 0.6108, 0.9257], ["B", 0.6181, 0.2384, 0.4099], ["O", 0.8195, 0.7346, 0.7168], ["B", 0.1535, 0.5479, 0.5149], ["Si", 0.6745, 0.2001, 0.7232], ["O", 0.5684, 0.2644, 0.7254], ["O", 0.5935, 0.603, 0.3953], ["O", 0.0279, 0.4134, 0.7096], ["O", 0.2215, 0.7769, 0.0516], ["N", 0.61, 0.7735, 0.8292], ["O", 0.5249, 0.4368, 0.1029], ["O", 0.5725, 0.9442, 0.5028], ["B", 0.697, 0.6361, 0.4215], ["B", 0.79, 0.5592, 0.5745], ["B", 0.3808, 0.0769, 0.6342], ["B", 0.4634, 0.2563, 0.7281]]}, "run_times": ["r²SCAN and HSE06 on the channel's crystal in our DFT code (8 atoms): 46 s on 16 vCPUs (Intel Xeon).", "melt, quench and vibrations of the glass with PET-MAD, 6 runs (135 atoms): 2,641 to 3,472 s each on 4 vCPUs (AMD EPYC).", "r²SCAN relaxation of the glass in our DFT code, 6 runs (135 atoms): 165 to 1,477 s each on 16 vCPUs (AMD EPYC, Intel Xeon).", "levels of the glass in our DFT code, once with HSE06 and twice with dielectric-dependent PBE0, 6 runs (135 atoms): 257 to 889 s each on 16 vCPUs (AMD EPYC, Intel Xeon).", "melt and quench of the insulator on the channel with PET-MAD, 10 runs (270 atoms): 627 to 1,609 s each on 16 vCPUs (AMD EPYC, Intel Xeon).", "r²SCAN relaxation of the stack in our DFT code, 10 runs (270 atoms): 295 to 1,028 s each on 16 vCPUs (AMD EPYC, Intel Xeon)."]}